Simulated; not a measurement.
{"formula": "AlV3O9", "space_group": "C2/c", "property": "point defect", "of": {"defect": "Mo on V's site", "site": ["V", "8f", 0.1248, 0.1031, 0.1823]}, "method": {"name": "r²SCAN supercell at one k-point, searched from several starting structures in PBEsol, relaxed in VASP, given its energies by single points in our DFT code, corrected for its size, and set against HSE06's band edges", "program": "VASP 6.6.1 for the supercells' structures, with our DFT code for their energies, our DFT code for the band edges and the permittivity, our DFT code for the search for higher spins, and pydefect 0.10.1 for the correction", "known_error": "Twenty donors' levels were 0.15 eV from measured ones on average, but the seven deeper than 0.1 eV were 0.4 off and the worst 1.4; formation energies were 0.5 eV off for Schottky and Frenkel pairs, nearly all in halides, and a like calculation of neutral oxygen vacancies was 0.8 eV off. All those tests but the oxygen vacancies' had VASP's energies for the supercells, and not our DFT code's. For those energies the cells weren't relaxed again in our DFT code, which would usually change the energies only slightly. A capture's relaxation and emission peak are more sensitive to that."}, "notes": ["Charges from +1 to −1 were calculated, in a supercell of 78 atoms whose images lie 9.8 Å apart. There, at one mean-value k-point, away from Γ, VASP relaxed eleven defect structures with PBEsol, and then, with r²SCAN, the best at each charge that the defect held. A relaxation stops, often at its first step in the second functional, once it is predicted to gain under 4 meV more in the first or 8 meV in the second, and that gain is counted. One that runs out of steps may have up to 50 meV left. The size correction (after Kumagai and Oba) uses a static permittivity of 8.2 to 9.3 by axis. Of two sites it is on the one that is lowest at a charge of +1, by 0.09 eV in PBEsol. Its other charges were started only there, and on another site its levels may differ.", "Only the nearest neighbours are listed, so longer bonds may be left out. In such a compound of V, HSE06's gap may be too wide as well as too narrow, and the levels' depths err with it. The edges' error also passes into the formation energies of charged states, and of those with a shallow or localised carrier.", "The remaining notes are on the crystal's structure and ground state.", "In our tests on thirteen oxides of pentavalent V, the gap in r²SCAN was from 13% narrower than the measured one to 30% wider, and more often wider."], "caution": "Some of these results are doubtful; see the notes after them.", "structure": {"cell": {"a": 13.834, "b": 6.854, "c": 9.838, "beta": 125.85}, "sites": [["Al", "4c", 0.25, 0.25, 0], ["V", "4e", 0, 0.4858, 0.25], ["V", "8f", 0.1248, 0.1031, 0.1823], ["O", "4a", 0, 0, 0], ["O", "8f", 0.0734, 0.3337, 0.1939], ["O", "8f", 0.1033, 0.3762, 0.9076], ["O", "8f", 0.1693, 0.0355, 0.8476], ["O", "8f", 0.2333, 0.1294, 0.1586]], "relaxed_in": "r²SCAN", "starting_structure": "a calculated one from the Alexandria database"}, "values": {"host_band_gap_eV": 3.9, "stable_charges": null, "transition_levels": [{"charges": "+1/0", "above_valence_band_eV": 3.07, "below_conduction_band_eV": 0.83}], "formation_energy_with_fermi_level_at_valence_band_top_eV": {"+1": -2.07, "0": 1.0}, "formation_energy_with_fermi_level_in_mid_gap_eV": -0.12, "growth_for_these_energies": {"favours_the_defect": "most", "chemical_potentials_from_elements_at_0_K_eV": {"Mo": -4.09, "V": -5.16}, "in_equilibrium_with": ["the phases into which the crystal would decompose, in its place", "solid AlVO₄ from the Materials Project", "solid V₂O₅ from our own calculations", "solid V₆O₁₃ from the Materials Project", "solid Al₂Mo₃O₁₂ from the Materials Project"]}, "unpaired_electrons": {"+1": 0, "0": 1}, "capture_of_a_carrier": {"charge_before": 0, "captures": "hole", "zero_phonon_line_eV": 3.07, "relaxation_energy_eV": null, "mean_phonon_energy_meV": null, "huang_rhys_factor": null, "classical_barrier_to_nonradiative_capture_eV": null, "emission_peak_if_radiative_eV": null, "emission_width_at_300_K_eV": null}}, "ground_state": {"method": "r²SCAN", "program": "our DFT code", "energy_above_hull_meV_per_atom": 7, "magnetic_order": "none"}, "notes_on_the_results": {"notes": ["Aligned by the mean electrostatic potential, HSE06's valence-band top lies 0.72 eV below r²SCAN's, and its conduction-band bottom 0.48 eV above r²SCAN's, whose gap is 2.70 eV with the supercell's settings. Unless it is said below, a deep level stays put while those edges move, so its depth changes by that edge's shift.", "The formation energies and levels are from single points in our DFT code with r²SCAN, at the same k-point, on the structures that VASP relaxed: the perfect cell's and the defect's at charges of +1, 0 and −1. The elements' energies are our DFT code's too, as the chemical potentials are. The structures, the spins, the orbitals that decide which states count and the relaxation that follows a capture are VASP's. So are r²SCAN's own gap and band edges above, and the energy by which the perfect crystal traps a carrier, which therefore compares only roughly with the energies here.", "At a charge of +1, it has 4 O at 1.72 to 1.80 Å, where V had 4 O at 1.66 to 1.76 Å. At a charge of 0, with one unpaired electron and 62% of the atoms' spin on one V and one Mo, it has 4 O at 1.74 to 1.83 Å, where V had 4 O at 1.66 to 1.76 Å.", "These energies put the crystal 7 meV per atom above its competing phases of other formulas, which is within the functional's error, so it is taken as level with them, which narrows the chemical potentials' range or fixes them.", "Where a closed shell's last filled and first empty orbitals lay close in energy and were at least partly localised, our DFT code relaxed it in r²SCAN both without spin and as a triplet. For the charge of −1, where they lay 0.07 eV apart, the triplet puts an electron into the conduction band, and so isn't counted as a state of the defect; its total energy is 0.21 eV lower than the closed shell's. With the true, wider gap the defect might hold such a triplet, so the spin at −1 is unsure in r²SCAN. No state with opposed spins and no net moment was sought.", "For the charge of −1 the higher spin is passed over only for how its spread carriers are counted. With the true, wider gap the defect might hold them otherwise than in r²SCAN, and that spin might then be the lower. So the energy at a charge of −1 turns on that, and isn't settled. That leaves the list of stable charges unsettled.", "At a charge of 0 the defect can capture a hole from the valence-band top, which frees 3.07 eV. The energy that the atoms then give to phonons is too sensitive to the small forces that were left on the initial structure, so it isn't given, and nor is what follows from it. Any error in HSE06's gap passes into these energies. Transitions within Mo's own d or f shells weren't calculated. The hole is taken from its band's edge, though by this method it first traps itself in this crystal, by 0.43 eV, which would lower the zero-phonon line by as much.", "Where Mo has a partly filled d or f shell, its levels are less sure, since r²SCAN misplaces such a shell. At a charge of −1 the extra electrons spread widely from each of the search's usual starting structures that settled in PBEsol, whose conduction band lies too low. So four distorted starting structures were relaxed again at a k-point where that band lies 0.11 eV higher. None gave a settled structure with those electrons localised in the gap. A DX centre isn't ruled out.", "This method gives each carrier all of its band edge's move from r²SCAN to HSE06, or none of it, though a carrier may really take a part. Carriers in a wide orbital are given all of it, which raises the calculated state by 1.0 eV at a charge of −1, and may be too much. So the energy at a charge of −1 turns on that, and isn't settled.", "These numbers aren't settled, and are only for information. The charges that came out stable are +1 and 0. With the Fermi level at the valence-band top, the formation energy came out at 5.60 eV at a charge of −1.", "O₂ is taken as no richer than at 1000 K and 1 bar, and all else is at 0 K. With the Fermi level less than 2.07 eV above the valence-band top its energy is below zero, so it would form until it had pushed the Fermi level back."]}, "run_times": {"this_property": ["Our DFT code, r²SCAN single point, 5 runs: from 6 s (26 atoms, 30 k-points) to 46 s (78 atoms, 1 k-point, charged cell) on 4 vCPUs, summing to 2.4 min.", "Our DFT code, HSE06 single point with band energies (26 atoms, 30 k-points, bands at 2 k-points): 2.6 min on 16 vCPUs (AMD EPYC).", "Our DFT code, r²SCAN single point with band energies (26 atoms, 60 k-points, bands at 4 k-points): 9 s on 16 vCPUs (AMD EPYC).", "Our DFT code, r²SCAN DFPT Γ-point phonons, permittivity and Born charges with their ground state (26 atoms, 45 k-points, further k-points of its own for the field's response): 61 s on 16 vCPUs (AMD EPYC).", "pydefect, finite-size charge corrections, 14 runs: 2 to 4 s each on 4 vCPUs, summing to 35 s.", "Our DFT code, r²SCAN relaxation of a supercell's atoms, to compare its spins, 2 runs (78 atoms, 1 k-point, 3 steps): 1.8 min and 3.5 min (spin-polarised) on 4 vCPUs (Intel Xeon).", "Its runs, timed or not, include those on the perfect crystal, and any on an element, but not those behind its hull of competing phases."]}}